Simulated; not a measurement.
{"formula": "CuSeO4", "space_group": "P2_1/m", "property": "surface energy and band edges", "of": {"face": "(0 0 1)", "termination": "O (out of SeO), with Se (out of SeO) at 1.61 Å and 2 O at 2.07 Å beneath it as cut"}, "method": {"name": "r²SCAN on a slab, with HSE06 for the band edges that are marked so", "program": "dft", "known_error": "Magnets with a gap are untested, and on ten faces of other crystals ionisation energies were on average 0.8 eV too low in r²SCAN and 0.4 eV off in HSE06, and up to 1.7 and 1.1 too low."}, "notes": ["The slab was started in the crystal's magnetic order, and no other was tried at the face.", "The moments are sizes, for each element's outermost atoms, however deep those lie. Each is within a sphere whose radius is about 0.4 of its atom's shortest bond, so a change in that bond at the face changes the value by that alone.", "The cut isn't flat, but goes round some atoms.", "The cut breaks 13.0 Cu–O (2.39 Å) bonds per nm², for the two new faces together.", "The slab's atoms weren't shaken in DFT, so any distortion that orders the orbitals at the face may have been missed. In our tests with a U on six faces whose ions have a choice of orbitals, shaking lowered two surface energies, by 12 and 23%.", "The slab is bare and stoichiometric. A learned potential (PET-OMat) chose its cut and starting positions, from which r²SCAN relaxed it, with its middle held. A reconstruction may have been missed.", "The remaining notes are on the crystal's structure and ground state.", "r²SCAN binds monovalent Cu in oxides too weakly against divalent Cu and the metal, by about 0.1 eV for each Cu atom in our test against measurement. So it makes Cu₂O unstable against CuO and Cu, though the real one is stable.", "r²SCAN can choose the wrong magnetic order, or give one to a crystal that really has none."], "caution": "The crystal's structure or ground state is in some doubt; see the notes after the results.", "values": {"surface_energy_J_per_m2": 0.36, "ionisation_energy_eV": 8.94, "electron_affinity_eV": 7.76, "ionisation_energy_hse06_eV": 10.66, "electron_affinity_hse06_eV": 6.85, "gap_at_face_eV": 1.18, "tensile_surface_stress_averaged_over_directions_N_per_m": 0.8, "outer_atoms_move_out_from_slab_middle_A": {"O": 0.01}, "moment_within_spheres_of_topmost_atoms_μB": {"Cu": 0.67}, "their_moment_within_spheres_in_the_crystal_μB": {"Cu": 0.69}}, "structure": {"cell": {"a": 4.706, "b": 6.535, "c": 5.088, "beta": 110.8}, "sites": [["Cu", "2a", 0, 0, 0], ["Se", "2e", 0.3611, 0.25, 0.6696], ["O", "2e", 0.2841, 0.25, 0.331], ["O", "2e", 0.7467, 0.25, 0.8303], ["O", "4f", 0.2374, 0.0383, 0.7662]], "relaxed_in": "r²SCAN", "starting_structure": "a calculated one from the Materials Project", "slab": {"atoms": 72, "thickness_A": 28.5, "surface_cell": {"a": 4.71, "b": 6.54, "gamma": 90.0}}}, "ground_state": {"method": "r²SCAN", "program": "dft", "energy_above_hull_meV_per_atom": 13, "magnetic_order": "antiferromagnetic"}, "notes_on_the_results": {"notes": ["The remaining notes are on the crystal's structure and ground state.", "The crystal's relaxation began in space group Cmcm with 12 atoms in the primitive cell, and didn't keep that symmetry.", "The crystal lies 13 meV per atom above another structure of this formula, one from the Materials Project in space group Pnma.", "Without a U, the gap in r²SCAN of a compound with moments on an open d shell can be several times too narrow."]}, "run_times": {"this_property": ["The learned potential PET-OMat, first guess at the structure, which DFT may not use (24 atoms): 9 s on 4 vCPUs (AMD EPYC).", "The learned potential PET-OMat, screening and relaxations of candidate slabs, 4 runs: from 3.0 min (at most 96 atoms, 1 face) to 8.3 min (at most 96 atoms, 10 faces) on 16 vCPUs (AMD EPYC), summing to 21 min.", "r²SCAN relaxation in a fixed cell, 6 runs (spin-polarised, cell with vacuum): from 54 s (48 atoms, 12 k-points, 5 steps) to 5.5 min (144 atoms, 6 k-points, 7 steps) on 16 vCPUs (AMD EPYC), summing to 16 min.", "r²SCAN single point, 12 runs (spin-polarised): from 11 s (24 atoms, 60 k-points) to 3.9 min (144 atoms, 9 k-points, cell with vacuum) on 16 vCPUs (AMD EPYC), summing to 16 min.", "r²SCAN single point with band energies, 3 runs (spin-polarised, cell with vacuum): from 3.2 min (72 atoms, 20 k-points, bands at 22 k-points) to 6.4 min (120 atoms, 15 k-points, bands at 14 k-points) on 16 vCPUs (AMD EPYC), summing to 16 min.", "r²SCAN single point with band energies (24 atoms, 30 k-points, bands at 1 k-point, spin-polarised): 18 s on 4 vCPUs (AMD EPYC).", "HSE06 single point with band energies (24 atoms, 30 k-points, bands at 3 k-points, spin-polarised): 65 s on 16 vCPUs (AMD EPYC).", "HSE06 single point, 3 runs (spin-polarised, cell with vacuum): from 2.8 min (48 atoms, 6 k-points) to 15 min (96 atoms, 4 k-points) on 16 vCPUs (AMD EPYC), summing to 26 min.", "Together these used 26 vCPU-hours.", "These runs were for 3 cuts of its faces together."]}}